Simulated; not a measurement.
{"formula": "Ca6Pb2NF", "space_group": "Fm-3m", "property": "refractive index and optical absorption", "method": {"name": "r²SCAN by independent particles, moved to HSE06's gap, without excitons, local fields, phonons or spin–orbit coupling", "program": "dft", "known_error": "In our test on PbTe, whose gap spin–orbit coupling nearly closes, this method falsely made it a solar cell of 28% efficiency."}, "notes": ["The onsets share the error of HSE06's gap. In our tests on ten halides of Tl or Pb, HSE06 without spin–orbit coupling missed the measured gap by 0.3 eV on average, either way.", "In our tests on five halides of Tl or Pb, HSE06's gap with the coupling was 0.4 to 1.0 eV narrower than the measured one.", "The remaining notes are on the crystal's structure and ground state.", "The ground state's two gaps alone don't show whether spin–orbit coupling has inverted the bands.", "Without spin–orbit coupling, the gap in r²SCAN of a compound of Pb, Bi or Po can be far wider than the real one, as it is in PbTe and Bi₂Te₃.", "With spin–orbit coupling a gap in r²SCAN is usually too narrow, unless the bands are inverted, so it needn't be nearer the real one than the gap without."], "caution": "Some of these results are doubtful; see the notes after them.", "structure": {"cell": {"a": 9.828}, "sites": [["Ca", "24e", 0.2406, 0, 0], ["Pb", "8c", 0.25, 0.25, 0.25], ["N", "4a", 0, 0, 0], ["F", "4b", 0.5, 0.5, 0.5]], "relaxed_in": "r²SCAN", "starting_structure": "a calculated one from the Alexandria database"}, "values": {"refractive_index_at_long_wavelengths": 3.74, "electronic_permittivity": 14.0, "refractive_index_at_589_nm": 3.58, "abbe_number": null, "onset_of_direct_absorption_at_1_per_μm_eV": 0.64, "onset_above_band_gap_eV": 0.01, "onset_of_direct_absorption_at_10_per_μm_eV": 1.16, "direct_absorption_at_589_nm_per_μm": 31, "efficiency_of_an_ideal_solar_cell_0.5_μm_thick_by_direct_absorption_percent": 20.6}, "ground_state": {"method": "r²SCAN", "program": "dft", "energy_above_hull_meV_per_atom": 0, "magnetic_order": "none"}, "notes_on_the_results": {"notes": ["Spin–orbit coupling takes much of HSE06's gap, so this spectrum, which lacks it, may be far from the real one.", "Every transition is moved up by 0.22 eV, which makes the least direct gap 0.64 eV, as in HSE06. That is also its band gap.", "The transition across r²SCAN's least direct gap, at Γ, is allowed: its Kane energy 2|p|²/m is 4.51 eV, as a mean over polarisations. Several states lie at each end, and the Kane energy is summed over those at one end.", "Up to 8 eV, the mean ε₂, smoothed by 0.1 eV, has peaks of 12 at 2.6 eV, 15 at 3.8 eV and 2.3 at 7.4 eV.", "Light of 589 nm lies above the direct gap, so the index there is the real part of a complex one, which we haven't tested and which can change fast with the wavelength. The index doesn't rise from 656 nm to 486, where it is 3.68 and 3.34, so it has no Abbe number.", "Sunlight (AM1.5G) offers 61.1 mA/cm² above the band gap of 0.64 eV, of which a film 500 nm thick on a mirror, with no reflection at its front, absorbs 60.9. With only the radiative loss of a perfect absorber with that gap, a film's efficiency would be 20.6%.", "Spin–orbit coupling, which is left out, narrows the least direct gap by 0.36 eV, and may move the onsets by as much. A solar cell's efficiency could be far from this one.", "Spin–orbit coupling may invert these bands, which would make this spectrum's edge false."]}, "run_times": {"this_property": ["HSE06 single point (10 atoms, 4×4×4 k-mesh): 10 s on 16 vCPUs (AMD EPYC).", "r²SCAN single point with independent-particle optics (10 atoms, 5×5×5 k-mesh, 125 bands, k·p interpolation between the k-points): 47 s on 4 vCPUs (Intel Xeon).", "r²SCAN single point with independent-particle optics (10 atoms, 5×5×5 k-mesh, 1 k-point for the optics, 43 empty bands): 17 s on 4 vCPUs (Intel Xeon).", "Together these used 6.9 vCPU-minutes."]}}